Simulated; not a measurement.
{"formula": "CrGa2Sb2", "space_group": "Ibam", "property": "magnetic moments under pressure", "method": {"name": "r²SCAN, from cells of slightly less and more volume with the shape and atoms relaxed, at 0 K", "program": "dft", "known_error": "In our tests of r²SCAN on three strongly magnetic metals, the net moment's fall with pressure was within 12% of the measured one in two of them, but three times too small in YFe₂, and in 29 crystals whose d ln m/d ln V was 1 or more, another meta-GGA found no magnetic order in half, and typically differed by a factor of two in the rest."}, "notes": ["The values leave out spin–orbit coupling.", "The remaining notes are on the crystal's structure and ground state.", "r²SCAN puts the magnetic metals Cr, Fe and Co too low in energy beside many of their compounds, so one that has been made can seem unstable, most of all where that element is among its competing phases.", "A non-collinear magnetic order, of which none was calculated, may be lower.", "r²SCAN can give a metal moments that are too large, or that the real one lacks, and can choose the wrong order."], "structure": {"cell": {"a": 5.974, "b": 11.808, "c": 5.889}, "sites": [["Cr", "4a", 0, 0, 0.25], ["Ga", "8j", 0.2303, 0.371, 0], ["Sb", "8j", 0.2262, 0.6381, 0]], "relaxed_in": "r²SCAN", "starting_structure": "a calculated one from the Open Quantum Materials Database"}, "values": {"log_moment_slope_with_log_volume": 1.25, "hydrostatic_bulk_modulus_GPa": 77.1}, "ground_state": {"method": "r²SCAN", "program": "dft", "energy_above_hull_meV_per_atom": 117, "magnetic_order": "antiferromagnetic"}, "notes_on_the_results": {"notes": ["With 2% less and more volume (steps of 0.02 in ln V), and the shape and atoms relaxed, in the same magnetic order, the pressure changes by +1.62 and −1.46 GPa, which is a bulk modulus of 77.1 GPa. Each 1% of volume changes a by 0.32%, b by 0.34% and c by 0.33%.", "The integral of the spin density's size, which is 0.61 μB per atom, changes by −2.40% when squeezed and by +2.62% when stretched, so d ln m/d ln V is 1.25."]}, "run_times": {"this_property": ["r²SCAN relaxation in a fixed cell, 6 runs (20 atoms, 216 k-points, spin-polarised): from 34 s (1 step) to 71 s (3 steps) on 16 vCPUs (AMD EPYC), summing to 4.8 min."]}}